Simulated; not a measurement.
{"material": "amorphous SiO₂/largely crystalline HfO₂ with an oxide layer of 75% Ga and 25% Sn", "family": "dipole layers between amorphous silica and largely crystalline hafnia", "design": {"dopant": "Ga", "codopant": "Sn", "share": 25}, "added_cations_1e14_per_cm2": {"Ga": 5.44, "Sn": 1.81}, "method": "Learned potentials made this structure. NEP89 quenched the two films, and PET-MAD relaxed them, and then, with every mass set to 25 u, melted the middle of the stack at 5000 K, held it at 3200 K for 4.5 ps, cooled it to 1400 K in 9 ps and then to 100 K, and relaxed it. r²SCAN at 500 eV (PAW, Γ point, dipole correction) then relaxed it for up to 12 steps, towards 0.12 eV/Å. Atoms tagged 0 stayed where the potentials put them, and those tagged 2 moved as one body. The undoped stacks' and crystalline oxides' values were calculated beforehand in the DFT code, with the same PAW files. A threshold shift is the vacuum step of a blank, which is the same stack with a layer of HfO₂, less this stack's.", "check_against_measurements": "This method missed its check: for six elements, differences between mean shifts were 0.32 V off, where 0.25 was allowed and predicting no change gives 0.44. That supports a large change's direction, and not its size. The other quantities are unchecked. No measured shift was compared for Ga. No measured shift was compared for Sn.", "limits": "There is no silicon channel, gate metal or fixed charge, and the layer was put at the interface by hand. The potentials have no explicit long-range electrostatics. PET-MAD's energies favour large dipoles more than r²SCAN's do, so it probably exaggerates differences between layers. The slab's free faces can set its gap. The melt's height is fixed by an assumed volume for each oxide, which the added thickness mostly repeats.", "note": "This is one small glass. Its step scatters from glass to glass by 0.6 to 1.2 V, depending on the layer, so only the mean of many is a prediction. A state's shares are as the DFT code divides it among the atoms, and another division would give other shares.", "zero_of_the_shifts": "The blank only adds HfO₂ to HfO₂, which should shift nothing, yet its vacuum step lies 0.26 ± 0.05 V from that of the stack with no layer, for an unknown cause. So the zero of these shifts is unsure by about that much, and those from the blank were mostly more negative than the measured ones.", "threshold_shift_of_all_cells_V": {"mean": 0.078, "standard_error": 0.067, "cells": 119, "mean_from_the_stack_with_no_layer": 0.344}, "left_out_of_the_mean_because": "the gap was under 0.2 eV", "r2SCAN": {"vacuum_step_hafnia_less_silica_eV": -1.973, "slab_gap_eV": 0.007, "highest_filled_state_shares": {"O": 0.96, "Si": 0.0, "Hf": 0.03, "Ga": 0.0, "Sn": 0.0}, "lowest_empty_state_shares": {"O": 0.96, "Si": 0.03, "Hf": 0.0, "Ga": 0.0, "Sn": 0.01}, "threshold_shift_V": 1.225, "largest_force_left_eV_per_angstrom": 0.117, "dopants": {"Ga": {"effective_coordination_number": 4.13, "oxygen_bond_angstrom": 1.865, "share_of_its_oxygens_on_Si": 0.33, "share_of_its_oxygens_on_Hf": 0.67}, "Sn": {"effective_coordination_number": 3.91, "oxygen_bond_angstrom": 2.084, "share_of_its_oxygens_on_Si": 0.33, "share_of_its_oxygens_on_Hf": 0.67}}, "Si_O_Si_bridges": 40, "oxygens_on_one_Si": 16, "O_O_bonds": 0}, "structure_from_the_learned_potentials": {"cell_angstrom": [10.5, 10.5, 29.0], "elements": "O Si Si O Si Si O O O O O O O O Si Si O Si O O Si O Si O O O O O O O O O Si Si Si Si O Si O O O O O O O O O Si Si Si O O Si O Si Si Si O O Si O Si O O O O O O O O Si O O O O Hf O Hf Hf O O Hf O O Hf O O O O O O O O O Hf O O O O Hf Hf O Hf Hf Hf O O Hf O Hf O O Hf Hf Hf O Hf O Hf Hf O Hf O O O O O O O O O O O O Hf O O Hf O O Hf Hf O O O O Ga Ga O O O Ga Ga O Ga O Ga O Sn Sn O O O O O", "tags": "001111010100100111101010100001111000001110011111100001000101111000001001212112212111211222221112121212211222212222211212111111122121111222211212111111111111111111111", "positions_angstrom": [[3.792, 8.636, 7.848], [7.759, 6.128, 6.115], [8.515, 1.064, 8.822], [4.651, 3.395, 15.222], [10.248, 8.897, 8.983], [1.304, 9.336, 11.805], [2.529, 9.743, 5.919], [4.058, 5.142, 10.051], [0.84, 8.974, 7.722], [9.638, 7.403, 9.091], [9.82, 1.981, 8.251], [0.315, 0.647, 6.231], [0.444, 9.224, 10.429], [5.934, 2.507, 5.825], [5.158, 8.145, 8.589], [3.584, 10.115, 16.093], [8.532, 3.456, 12.061], [3.236, 1.106, 9.249], [2.985, 4.361, 17.468], [5.305, 6.587, 8.207], [1.66, 1.931, 11.633], [7.894, 6.068, 7.726], [6.582, 6.421, 13.234], [7.062, 10.428, 5.779], [6.431, 4.398, 10.722], [6.581, 5.103, 5.667], [7.075, 1.338, 7.977], [5.059, 8.904, 5.542], [7.426, 7.683, 5.706], [5.037, 8.294, 10.183], [3.39, 10.263, 10.141], [4.419, 3.753, 12.302], [7.904, 4.707, 11.281], [0.003, 4.905, 6.254], [1.467, 10.311, 7.004], [2.9, 5.617, 6.048], [6.392, 8.9, 7.847], [5.436, 4.038, 6.132], [5.759, 3.46, 17.636], [2.691, 8.456, 11.7], [8.298, 1.428, 10.382], [0.161, 3.307, 6.101], [8.515, 2.015, 5.928], [7.863, 5.89, 12.372], [1.697, 0.394, 12.121], [0.144, 2.304, 11.208], [2.608, 2.177, 10.35], [9.116, 1.999, 11.666], [5.001, 4.874, 11.343], [7.073, 1.446, 6.358], [10.377, 5.223, 7.853], [4.625, 1.343, 8.556], [3.629, 8.592, 6.212], [8.875, 5.059, 10.043], [6.535, 8.962, 6.208], [9.963, 1.967, 6.631], [4.356, 5.309, 8.472], [0.692, 3.598, 16.402], [9.2, 5.596, 5.533], [1.889, 4.698, 16.285], [4.933, 9.764, 12.33], [4.048, 9.191, 11.127], [9.065, 10.013, 8.724], [1.372, 5.433, 5.58], [4.016, 4.548, 5.461], [2.956, 5.472, 7.674], [5.168, 4.098, 7.748], [2.117, 0.875, 8.077], [8.973, 4.207, 17.888], [3.246, 7.139, 5.64], [9.157, 5.873, 8.706], [6.884, 7.936, 13.572], [4.284, 7.333, 23.539], [0.77, 4.353, 19.768], [0.786, 10.148, 23.494], [7.937, 2.346, 18.229], [4.614, 1.085, 19.506], [0.786, 3.528, 22.004], [4.286, 8.779, 22.017], [10.457, 0.93, 15.408], [6.038, 4.943, 21.522], [2.621, 5.167, 19.464], [9.759, 4.842, 14.503], [4.874, 9.417, 15.412], [4.285, 3.527, 22.006], [0.386, 8.716, 15.953], [1.024, 6.063, 16.552], [6.038, 10.192, 21.532], [0.785, 4.893, 23.479], [7.784, 10.147, 23.493], [7.788, 4.894, 23.479], [2.536, 4.941, 21.523], [7.621, 3.539, 19.89], [7.835, 8.91, 19.9], [3.778, 2.269, 18.299], [7.783, 2.089, 23.535], [6.323, 5.591, 14.608], [7.783, 7.334, 23.538], [5.279, 6.21, 12.25], [6.035, 6.189, 23.109], [6.051, 10.258, 19.355], [4.284, 2.087, 23.537], [0.786, 8.781, 22.019], [5.283, 5.211, 16.208], [9.611, 5.339, 16.359], [2.536, 2.413, 21.722], [9.536, 7.666, 21.727], [7.786, 8.78, 22.018], [9.534, 10.193, 21.537], [6.124, 4.892, 19.372], [6.035, 7.666, 21.726], [2.535, 10.194, 21.535], [9.535, 6.188, 23.109], [9.534, 0.946, 23.118], [2.535, 6.189, 23.109], [1.982, 1.632, 18.036], [7.786, 7.476, 18.299], [0.786, 2.089, 23.534], [9.386, 10.268, 19.432], [6.035, 0.942, 23.116], [6.558, 5.891, 17.61], [0.788, 8.04, 17.921], [4.473, 8.934, 19.896], [4.199, 1.06, 16.642], [9.895, 6.665, 18.475], [7.766, 0.958, 19.754], [9.73, 1.39, 18.177], [9.535, 2.414, 21.724], [4.29, 10.145, 23.491], [9.134, 9.097, 17.763], [4.287, 4.893, 23.479], [4.531, 6.158, 19.414], [0.573, 9.099, 19.627], [8.49, 7.047, 16.26], [6.083, 9.69, 13.915], [9.536, 4.941, 21.522], [6.034, 2.414, 21.723], [7.784, 3.528, 22.005], [2.536, 7.667, 21.727], [4.127, 3.726, 19.826], [5.958, 1.936, 15.899], [2.535, 0.944, 23.117], [6.617, 0.895, 17.567], [0.786, 7.334, 23.538], [7.759, 6.114, 19.782], [6.344, 1.173, 14.171], [9.487, 5.109, 19.556], [0.569, 1.828, 16.944], [6.102, 8.603, 17.969], [0.502, 8.946, 13.158], [2.269, 7.02, 18.783], [9.03, 8.762, 15.879], [0.893, 9.954, 14.625], [1.938, 2.858, 12.976], [8.689, 1.201, 14.747], [7.975, 2.439, 15.98], [3.486, 3.525, 13.789], [2.429, 4.787, 14.741], [4.195, 7.814, 18.254], [0.652, 4.95, 13.084], [9.033, 1.092, 12.97], [2.942, 9.172, 17.279], [8.038, 9.94, 14.998], [4.141, 6.703, 16.564], [2.541, 0.039, 14.97]]}, "structure_after_r2SCAN": {"cell_angstrom": [10.5, 10.5, 29.0], "elements": "O Si Si O Si Si O O O O O O O O Si Si O Si O O Si O Si O O O O O O O O O Si Si Si Si O Si O O O O O O O O O Si Si Si O O Si O Si Si Si O O Si O Si O O O O O O O O Si O O O O Hf O Hf Hf O O Hf O O Hf O O O O O O O O O Hf O O O O Hf Hf O Hf Hf Hf O O Hf O Hf O O Hf Hf Hf O Hf O Hf Hf O Hf O O O O O O O O O O O O Hf O O Hf O O Hf Hf O O O O Ga Ga O O O Ga Ga O Ga O Ga O Sn Sn O O O O O", "tags": "001111010100100111101010100001111000001110011111100001000101111000001001212112212111211222221112121212211222212222211212111111122121111222211212111111111111111111111", "positions_angstrom": [[3.792, 8.636, 7.848], [7.759, 6.128, 6.115], [8.517, 1.038, 8.792], [4.583, 3.226, 15.133], [10.218, 8.891, 8.941], [1.264, 9.336, 11.73], [2.529, 9.743, 5.919], [4.026, 5.122, 10.039], [0.84, 8.974, 7.722], [9.633, 7.396, 9.101], [9.82, 1.981, 8.251], [0.315, 0.647, 6.231], [0.401, 9.281, 10.368], [5.934, 2.507, 5.825], [5.158, 8.145, 8.589], [3.522, 9.956, 16.013], [8.465, 3.368, 12.009], [3.199, 1.137, 9.24], [2.906, 4.191, 17.391], [5.305, 6.587, 8.207], [1.591, 1.91, 11.569], [7.894, 6.068, 7.726], [6.556, 6.277, 13.227], [7.062, 10.428, 5.779], [6.402, 4.354, 10.661], [6.581, 5.103, 5.667], [7.075, 1.338, 7.977], [5.059, 8.904, 5.542], [7.426, 7.683, 5.706], [5.055, 8.275, 10.183], [3.568, 10.34, 10.121], [4.392, 3.646, 12.234], [7.876, 4.637, 11.231], [0.003, 4.905, 6.254], [1.467, 10.311, 7.004], [2.9, 5.617, 6.048], [6.392, 8.9, 7.847], [5.436, 4.038, 6.132], [5.65, 3.285, 17.548], [2.654, 8.475, 11.541], [8.256, 1.325, 10.356], [0.161, 3.307, 6.101], [8.515, 2.015, 5.928], [7.836, 5.8, 12.341], [1.718, 0.375, 12.034], [0.078, 2.23, 11.136], [2.561, 2.198, 10.302], [9.062, 1.919, 11.627], [4.977, 4.799, 11.31], [7.073, 1.446, 6.358], [10.377, 5.223, 7.853], [4.625, 1.343, 8.556], [3.629, 8.592, 6.212], [8.868, 5.024, 10.024], [6.535, 8.962, 6.208], [9.963, 1.967, 6.631], [4.356, 5.309, 8.472], [0.626, 3.429, 16.305], [9.2, 5.596, 5.533], [1.816, 4.543, 16.21], [4.897, 9.684, 12.36], [4.069, 9.165, 11.112], [9.043, 9.99, 8.632], [1.372, 5.433, 5.58], [4.016, 4.548, 5.461], [2.956, 5.472, 7.674], [5.168, 4.098, 7.748], [2.117, 0.875, 8.077], [8.902, 3.999, 17.829], [3.246, 7.139, 5.64], [9.157, 5.873, 8.706], [6.862, 7.78, 13.615], [4.182, 7.115, 23.446], [0.684, 4.166, 19.672], [0.684, 9.929, 23.402], [7.88, 2.148, 18.167], [4.498, 0.85, 19.436], [0.684, 3.31, 21.912], [4.184, 8.561, 21.924], [10.397, 0.778, 15.357], [5.936, 4.724, 21.43], [2.526, 4.984, 19.379], [9.741, 4.71, 14.406], [4.841, 9.263, 15.382], [4.183, 3.309, 21.914], [0.324, 8.534, 15.86], [0.923, 5.886, 16.488], [5.936, 9.974, 21.44], [0.683, 4.675, 23.386], [7.682, 9.929, 23.401], [7.686, 4.676, 23.387], [2.434, 4.723, 21.431], [7.495, 3.33, 19.803], [7.743, 8.707, 19.805], [3.705, 2.084, 18.227], [7.681, 1.871, 23.442], [6.298, 5.392, 14.562], [7.681, 7.116, 23.445], [5.242, 6.113, 12.252], [5.933, 5.971, 23.016], [5.995, 10.077, 19.26], [4.182, 1.869, 23.445], [0.684, 8.563, 21.927], [5.194, 5.035, 16.128], [9.522, 5.125, 16.273], [2.434, 2.195, 21.629], [9.434, 7.448, 21.635], [7.684, 8.562, 21.925], [9.432, 9.975, 21.445], [6.023, 4.699, 19.279], [5.933, 7.448, 21.634], [2.433, 9.976, 21.442], [9.433, 5.97, 23.017], [9.432, 0.728, 23.026], [2.433, 5.971, 23.016], [1.905, 1.487, 17.973], [7.702, 7.267, 18.214], [0.684, 1.871, 23.441], [9.314, 10.05, 19.348], [5.933, 0.724, 23.023], [6.464, 5.712, 17.522], [0.69, 7.842, 17.826], [4.339, 8.763, 19.796], [4.116, 0.908, 16.559], [9.804, 6.472, 18.41], [7.693, 0.754, 19.682], [9.674, 1.194, 18.125], [9.433, 2.196, 21.631], [4.188, 9.927, 23.398], [9.058, 8.902, 17.672], [4.185, 4.675, 23.387], [4.444, 5.997, 19.331], [0.484, 8.884, 19.551], [8.438, 6.85, 16.182], [6.074, 9.539, 13.914], [9.434, 4.723, 21.429], [5.932, 2.196, 21.63], [7.682, 3.31, 21.912], [2.434, 7.449, 21.634], [4.048, 3.54, 19.741], [5.881, 1.785, 15.828], [2.433, 0.726, 23.024], [6.518, 0.724, 17.507], [0.684, 7.115, 23.446], [7.668, 5.91, 19.697], [6.332, 1.025, 14.123], [9.406, 4.924, 19.474], [0.489, 1.676, 16.886], [5.996, 8.412, 17.919], [0.472, 8.894, 13.06], [2.178, 6.829, 18.686], [8.969, 8.564, 15.787], [0.829, 9.812, 14.588], [1.86, 2.844, 12.893], [8.628, 1.062, 14.69], [7.916, 2.278, 15.943], [3.437, 3.428, 13.709], [2.386, 4.675, 14.684], [4.086, 7.622, 18.122], [0.636, 4.924, 13.014], [9.008, 1.001, 12.924], [2.864, 9.015, 17.191], [8.01, 9.791, 14.935], [4.053, 6.533, 16.439], [2.496, -0.131, 14.872]]}, "run_times": ["melt and quench of 2 cells with the learned potential PET-MAD, 64 runs (165 atoms): 4,170 to 7,216 s each on 4 vCPUs (AMD EPYC).", "r²SCAN relaxation, 128 runs (165 atoms): 129 to 1,462 s each on 16 vCPUs (AMD EPYC, Intel Xeon).", "HSE06 single point, 4 runs (165 atoms): 573 to 1,313 s each on 16 vCPUs (AMD EPYC, Intel Xeon)."]}